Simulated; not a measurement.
{"formula": "K3AgSe2", "space_group": "R-3c", "property": "band gap", "method": {"name": "HSE06, without phonons or spin–orbit coupling, but for the values that name the coupling", "program": "dft", "known_error": "In our tests on 80 compounds of Cu or Ag, HSE06 missed the measured gap by 0.35 eV on average, and was usually too narrow."}, "notes": ["Coordinates of k are in the reciprocal axes of the conventional cell."], "structure": {"cell": {"a": 8.773, "c": 18.545}, "sites": [["K", "18e", 0.2819, 0, 0.25], ["Ag", "6b", 0, 0, 0], ["Se", "12c", 0, 0, 0.1321]], "relaxed_in": "r²SCAN+rVV10", "starting_structure": "a calculated one, made by putting other elements into a structure from the Materials Project or the Crystallography Open Database and relaxing it with the learned potential PET-OMat"}, "values": {"band_gap_eV": 2.97, "gap_type": "indirect", "valence_top_at": "zone-boundary point k = (0, 0.5, 1)", "conduction_bottom_at": "Γ", "least_direct_gap_eV": 3.15, "least_direct_gap_at": "Γ", "band_gap_with_spin_orbit_eV": 2.91}, "ground_state": {"method": "r²SCAN+rVV10", "program": "dft", "energy_above_hull_meV_per_atom": 7, "band_gap_eV": 2.4, "magnetic_order": "none"}, "notes_on_the_results": {"notes": ["The gap with spin–orbit coupling is HSE06's, less the 0.06 eV that the coupling takes from the gap in r²SCAN on this structure."]}, "run_times": {"this_property": ["HSE06 single point with band energies (12 atoms, 3×3×3 k-mesh, bands at 3 k-points): 30 s on 16 vCPUs (AMD EPYC).", "r²SCAN single point, 2 runs (12 atoms): 5 s (3×3×3 k-mesh) and 7 s (98 k-points) on 4 vCPUs (AMD EPYC).", "r²SCAN single point with band energies, 2 runs (12 atoms, 3×3×3 k-mesh): 9 s (bands at 19 k-points) and 15 s (bands at 43 k-points) on 4 vCPUs (AMD EPYC).", "r²SCAN+SOC single point with band energies (12 atoms, 3×3×3 k-mesh, with a search for the band edges over many further k-points): 9 s on 16 vCPUs (AMD EPYC).", "Together these used 13 vCPU-minutes.", "Of these, the runs added for a study of the band edges with spin–orbit coupling (methods run: r²SCAN, r²SCAN+SOC) used 4.8 vCPU-minutes.", "A calculation may also rest on runs that weren't added for it."]}}